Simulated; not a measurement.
{"film": "Ru", "face": "Ru(0001)", "precursor": "Ru(cod)(CO)3", "co_reactants": ["O3"], "abbreviations": {"cod": "1,5-cyclooctadiene, C8H12"}, "about": "A calculated cycle of thermal atomic layer deposition (ALD), in growth on one face of the film itself, so it says nothing of nucleation on another material. Its values are calculated, and use a measurement only where they say so. The precursor and the process may never have been tried, and volatility wasn't calculated. * marks an adsorbed species, (g) a gas and (s) a solid. Formulas show which atoms are joined, and no multiple bonds.", "caveat": "In rev-vdW-DF2's tests of this slab with Cl, CO and an adatom, a finer k-mesh than the energies' moved an energy of adsorption by up to 0.01 eV (0.5%), a wider cell (where the site was the same) by 0.01 eV (0.6%), and more held layers by 0.07 eV (3.3%), where the percentages are of those energies' mean size.", "series": ["Thermal ALD on Ru(0001) with O3, in which the metal's precursor changes", "Thermal ALD on Ru(0001) from Ru(cod)(CO)3, in which the co-reactant changes", "Thermal ALD from Ru(cod)(CO)3 and O3, in which the film or its face changes"], "conditions": "Ru(cod)(CO)3 at 10 Pa for 2 s, then O3 at 100 Pa for 10 s, each followed by 5 s in vacuum.", "method": {"slab": "The slab was cut from the crystal at rev-vdW-DF2's lattice (a = 2.711, c = 4.276 Å), and is 6.4 Å thick, with its lowest 50% of atoms held.", "dft": "Plane-wave PAW DFT in our DFT code. Each adsorbed fragment and each step was calculated alone on a slab about 11 to 14 Å wide. Learned potentials proposed poses and paths, and rev-vdW-DF2 gave the structures and the adsorbates' harmonic vibrations. r²SCAN+rVV10, optB88-vdW and RPBE are single points on those. optB88-vdW is close kin to rev-vdW-DF2, so their agreement shows little. RPBE has no dispersion, and can leave a molecule unbound on those structures, which acts as a false barrier to its landing, so its kinetics means little for bulky precursors.", "network": "The steps were listed by rule: the loss of each ligand, the scissions of small fragments, chosen transfers of H and of ligands, and the ways to volatile products. A step outside that list may be faster. A metal complex or silane that any of our cycles doses is taken only in the pose in which it lands, even where a step makes it on the face. Some have a form that is lower by 0.2 to about 2 eV, so such a step can be far too slow. A larger ligand breaks down only by the one or two routes that a rough search with the learned potential PET-MAD found easiest, and takes H in one order. That choice matters: for one Ru precursor, adding other cycles' carbon fragments cut the growth 7 to 600 times, and the precursor's own deposition thousands of times.", "rates": "Harmonic transition-state theory, on the adsorbates' own modes less a saddle's lowest, with those under 50 cm⁻¹ raised to that, and ideal gases with their full entropy. There's no tunnelling, and equivalent paths count once. Diffusion and a molecule's landing in its adsorbed state are assumed to have no barrier. An atom joins or leaves a solid, with no barrier, as a bare adatom. On a flat face a lone one usually lies well above the solid, so the last ligand may leave more easily at a real step or island. A metal atom can also do so with one of the face's O, as at a kink, and in a further run with one halogen. Either can give etching, which may or may not be real. Where DFT's layers of a compound film's own elements, or of Al or Zn, gather into islands, atoms also pass straight between those and the solids, which can speed etching as well as growth, though a step's values are a lone adatom's. Other atoms first have to leave theirs.", "simulation": "Our own mean-field rate equations, with 15 sites a nm² and nothing fitted to measurements, ran from the clean face for up to 100 cycles. Residues can go on building up for thousands, so even a growth that isn't marked as still changing may later fall, or stop. By-products never return, one with a metal, Si or B but no C or H leaves no faster than its vapour pressure in that functional allows (where it isn't also a reactant, and the calculated solids and 100 Pa of O2 can make it up; RPBE's is often many powers of ten above the others', and can give false etching), and the face keeps its structure. In a cycle, residues stay on top and block the face, and a solid that their chemical potentials favour is only noted. The precursor was also run by itself, on the steps that all its cycles on this face share, and once more with its metal's carbides, nitrides, oxides and phosphides free to grow and one atomic layer of the film within reach. Any carbon of its own can also become graphite, with no barrier, in a third such run, and in no other. In those three its own O, and its N except on a nitride, are crowded as its other fragments are. No other solid has a surface of its own, so the model can miss the growth of an oxide that ends a real window. The cycles ended sooner only where they repeated exactly, or were very slow to integrate. Any others are marked as still changing if their deposit varied by over 5% plus 0.005 atoms a nm² in the last 30, unless they swing. A swing's mean can depend on the time steps. Bare foreign adatoms that are under 1e-20 a site name no solid, unless the face also holds islands of them, or bare carbon chains.", "crowding": "A fragment's binding weakens as in DFT's layers of it, or of one with the same two or more atoms other than H, and steeply beyond the densest, which a small cell can make too sharp for a large ligand. Any other, and NH3, is raised by the layer's spreading pressure times its van der Waals footprint, and if it's volatile by at most its binding. Any attraction in DFT's layers is left out, unless single atoms gather into islands. A gas with a calculated vapour pressure counts as volatile above 1e-4 Pa, a sharp switch that can itself start or stop the growth. Only this cycle's own layers lend their curves, so another cycle on this face may crowd the same fragment differently. A molecule that may lie on top of the layer takes almost no room, so one that evaporates slowly can pile up past a layer. A metal complex's saddle is raised as its reactants are, and any other by the mean of its two sides. There are no hydrogen bonds between unlike species, so NH3 and H2O are hindered too much. In 5678 of our rev-vdW-DF2 calculations of a fragment or a saddle in a layer of another, made after this rule was chosen, the mean rise was 0.52 eV, and 0.80 eV by this rule, whose mean error was 0.50 eV (77% of the rises' mean size). 40% of those layers were of O, CO, Cl or F, and 75% on pure metals. A full layer can jam, since a step's products need their whole size in it, which can give a false lack of growth. Growth can be very sensitive to those sizes: making one residue 7% smaller cut one cycle's a hundredfold, and giving fragments that differ only in H their own sizes, in place of one, moved some onsets by over 200 K, in several functionals alike. The model also assumes that H crowds only H, that bare metal atoms crowd only each other, that a co-reactant's own O, N, halogen, Si, B, Al or Zn species crowd only each other (but for O beside a halide or oxide precursor), and that all the rest crowd each other. In DFT's layers those groups do crowd each other. The assumption stands in for a real layer's defects and for reactions on top of it, so the groups' amounts can add up to more than a real face holds. One further run has a single group. Where a layer was calculated in two cells, and its lone fragment binds more strongly in the wider one than in the narrower, that gain is left out, as is any smaller repulsion."}, "checks_against_measurements": ["This model missed our pass mark against published processes (70% of each outcome right, and temperatures within 50 K, better than guessing their median and 75% in order). So did an earlier version, whose cases guided its changes. It ran at its own doses, on flat faces, and is fitted to no case, but wasn't built blind to any. Growth counted, self-limited or not, at any temperature that the paper tried, unless one foreign solid stayed favoured. The figures are rev-vdW-DF2's. Its new cases are too few for a pass. Of 6 processes that grew the metal, it grew it in 3, but all of those are just old cases with one more dose. In 6 that grew an oxide or a nitride, it grew no metal, but nothing else either. For 7 precursors, its temperatures of decomposition were a mean 219 K from the published ones (42% of the absolute temperature; +162 K with its sign), or 120 K (23%; +40 K) if their carbon can become graphite, against 85 K for guessing their median. Many of the published ones are only upper bounds, and one is disputed. On the old cases, which are no test of the changes, it grew the metal in 19 of the 24 that did (RPBE in 4, and rev-vdW-DF2 in 2 if every adsorbate crowds every other), and wrongly in 3 of the 11 that didn't. It was off by 78 K (16%; +58 K) in 18 lowest reported temperatures of growth, against 47 K for guessing, and by 267 K (50%; +255 K) in 8 of decomposition, or 126 K (24%; +37 K) with graphite, against 86 K. Temperatures outside 50 to 650 °C count as those ends, and without graphite 9 of the 15 precursors didn't decompose below 650 °C. Most of the processes that grew the metal burn the ligands of Ru, Rh or Ir, and none confirms the model's growth from a chloride, or of a silicide or an aluminide.", "Against the tabulated enthalpies of 26 whole reactions of 12 precursors (halides, carbonyls and RuO₄), for each molecule of precursor, the mean absolute error was 1.57 eV (47% of the mean size) in rev-vdW-DF2, 1.59 (47%) in r²SCAN+rVV10, 1.94 (57%) in optB88-vdW and 1.76 (52%) in RPBE. Every one was too far uphill in every method, so the methods' spread doesn't show this error. VASP repeated three of them in all but RPBE, and was a further 0.05 to 0.36 eV uphill (2% to 13% of the error). In rev-vdW-DF2, 93 differences between them of over 0.3 eV (5.1 on average) were 15% off, and 95% had the right sign. So rev-vdW-DF2 missed our pass mark (0.5 eV and 15%). For 3 that burn two precursors' ligands, the mean absolute error was 5.53 eV (8.9% of the mean size) in rev-vdW-DF2, 4.46 (7.1%) in r²SCAN+rVV10, 5.67 (9.1%) in optB88-vdW and 4.88 (7.8%) in RPBE. So rev-vdW-DF2 missed our pass mark (the same).", "Against 15 barriers of small molecules on Ru, Rh, Ir and NiAl, derived from measurements (three are those of functionals that match molecular beams, one of them RPBE), the mean absolute error was 0.41 eV (46% of the mean size) in rev-vdW-DF2, 0.50 (55%) in r²SCAN+rVV10, 0.35 (39%) in optB88-vdW and 0.16 (18%) in RPBE. On average rev-vdW-DF2 put the 7 from the gas 0.56 eV (77%) too low, the 5 splittings on the surface 0.29 eV (31%) too low and the 3 recombinations 0.28 eV (22%) too high. In rev-vdW-DF2, 29 differences between them of over 0.2 eV (0.87 on average) were 58% off, and 86% had the right sign. So rev-vdW-DF2 missed our pass mark (0.2 eV and 25%, with differences under 50% off and 85% right in sign). RPBE met it. Trends between faces are barely tested. No measured case had a halogen, a precursor or a large ligand, or was on Mo or a silicide.", "Against 9 binding energies of H, O and small molecules on Ru, Rh and Ir, derived from measurements, the mean absolute error was 0.33 eV (29% of the mean size) in rev-vdW-DF2, 0.49 (43%) in r²SCAN+rVV10, 0.33 (29%) in optB88-vdW and 0.29 (25%) in RPBE. In rev-vdW-DF2, all of them were too strong. RPBE's error is mostly that of NH₃ and two alkanes, which it binds too weakly or not at all. In rev-vdW-DF2, 7 differences between them of over 0.2 eV (0.61 on average) were 25% off, and 100% had the right sign. So rev-vdW-DF2 missed our pass mark (0.2 eV and 25%, with differences under 50% off and 85% right in sign). Trends between faces are barely tested. No measured case had a halogen, a precursor or a large ligand, or was on Mo or a compound."], "this_network": {"fragments": 102, "steps": {"with a saddle": 169, "with no saddle on their lowest proposed path": 3, "with an estimated top": 5, "dropped, since a fragment of theirs falls apart by itself": 1}, "layers": 11}, "how_steps_are_given": "Each functional's list is the reaction energy and the barrier (electronic, in eV), and log10 of the rate constant per second at 200, 300 and 400 °C. All are for the bare face, and count from reactants that lie apart, so crowding changes them. A rate is the constant times each reactant's coverage, and a landing's is for one site at its dose's pressure. The bonds and the prefactor are rev-vdW-DF2's, and the prefactor goes with the electronic barrier at 300 °C. The lists of fastest steps rank only scissions, chosen transfers and desorption, and not additions or most other reverse steps, which may be faster.", "cycle": {"simulation": "rev-vdW-DF2's at 400 °C", "outcome": "self-limited growth", "its last cycle's balance for each Ru atom, to two figures, without traces but with side reactions, which an endless supply of gas can make huge": "Ru(cod)(CO)3(g) + 6.2e+06 O3(g) → Ru(s) + 9.4 CO2(g) + 1.3 CO(g) + 5.4 H2(g) + 9.3e+06 O2(g) + 0.38 H2O(g)", "route": "One closed route along that cycle's net flows, for one unit of Ru. Others run beside it, so its net reaction needn't be the balance.", "net": {"reaction": "Ru(cod)(CO)3(g) + 19 O3(g) → Ru(s) + 11 CO2(g) + 6 H2(g) + 19 O2(g)", "electronic energy, and free energy at 200, 300 and 400 °C with each gas at 1 bar, in eV": {"rev-vdW-DF2": [-63.08, -74.2, -76.36, -78.49], "r²SCAN+rVV10": [-71.57, -82.7, -84.85, -86.98], "optB88-vdW": [-64.17, -75.3, -77.45, -79.58], "RPBE": [-66.21, -77.34, -79.5, -81.63]}, "agreement": "The functionals agree on the sign at 300 °C, where they differ by up to 8.49 eV, or 11% of its mean size.", "by_other_methods": {"about": "Enthalpy at 298 K, partly from measurement. The gases and the solid's free atoms are in each method, in Gaussians, with rev-vdW-DF2's vibrations. The atoms condense by their elements' measured enthalpies of sublimation (CRC Handbook, 2000), and a compound forms from its elements in rev-vdW-DF2. It has no spin–orbit coupling, whose lowering of a heavy atom would put deposition further downhill. No rate or simulation uses it. Against the tabulated enthalpies of 12 reductions of gaseous halides and oxides by H₂, the mean absolute error was 0.46 eV (20% of the mean size) in ωB97M-V, 0.55 (23%) in ωB97M(2) and 0.35 (15%) in CCSD(T). So ωB97M-V missed our pass mark (0.5 eV and 15%). On the 26 reactions by which the slabs' methods were checked, the mean absolute error was 0.72 eV (21% of the mean size) in ωB97M-V, 0.85 (25%) in ωB97M(2) and 0.32 (9.4%) in CCSD(T). On the 3 that burn ligands, the mean absolute error was 1.68 eV (2.7% of the mean size) in ωB97M-V, 1.68 (2.7%) in ωB97M(2) and 0.32 (2.1%) in CCSD(T) (on the 1 that gave a value). No scored case had Rh or Ir.", "enthalpy_at_25_°C_eV": {"CCSD(T)": -70.15, "ωB97M-V": -76.36, "ωB97M(2)": -75.02}}}, "doses": [{"dose": "Ru(cod)(CO)3", "sum": "Ru(cod)(CO)3(g) + 3 O* → Ru(s) + 2 CCHCHC* + 3 CO2(g) + 4 H2(g)", "steps": [{"step": "Ru(cod)(CO)3(g) → Ru(cod)(CO)3*", "rev-vdW-DF2": [-4.11, 0.0, 3.7, 3.6, 3.6], "r²SCAN+rVV10": [-4.78, 0.0, 3.7, 3.6, 3.6], "optB88-vdW": [-3.94, 0.0, 3.7, 3.6, 3.6], "RPBE": [-1.34, 0.0, 3.7, 3.6, 3.6]}, {"step": "Ru(cod)(CO)3* → Ru(cod)(CO)2* + CO*", "rev-vdW-DF2": [-0.42, 0.06, 12.4, 12.5, 12.7], "r²SCAN+rVV10": [-0.41, 0.07, 12.2, 12.4, 12.6], "optB88-vdW": [-0.45, 0.0, 13.0, 13.1, 13.1], "RPBE": [-0.8, 0.0, 13.0, 13.1, 13.1], "bonds_at_the_saddle": "Ru–O 2.50 Å", "log10_prefactor": 13.1}, {"step": "Ru(cod)(CO)2* → Ru(cod)(CO)* + CO*", "rev-vdW-DF2": [-0.04, 0.49, 9.0, 9.9, 10.6], "r²SCAN+rVV10": [-0.02, 0.54, 8.5, 9.5, 10.2], "optB88-vdW": [-0.12, 0.34, 10.6, 11.2, 11.7], "RPBE": [-0.46, 0.23, 11.7, 12.2, 12.5], "bonds_at_the_saddle": "Ru–C 2.83 Å", "log10_prefactor": 14.2}, {"step": "Ru(cod)(CO)* → Ru(cod)* + CO*", "rev-vdW-DF2": [0.17, 0.29, 10.3, 10.7, 11.0], "r²SCAN+rVV10": [0.11, 0.22, 11.1, 11.4, 11.6], "optB88-vdW": [0.15, 0.31, 10.2, 10.6, 10.9], "RPBE": [0.15, 0.53, 7.8, 8.7, 9.3], "bonds_at_the_saddle": "Ru–O 2.52 Å", "log10_prefactor": 13.3}, {"step": "Ru(cod)* → Ru(cyclo[CCH2CH2CHCHCH2CH2CH])* + H*", "rev-vdW-DF2": [-0.49, 0.21, 11.7, 11.9, 12.0], "r²SCAN+rVV10": [-0.56, 0.21, 11.7, 11.9, 12.0], "optB88-vdW": [-0.36, 0.32, 10.6, 11.0, 11.2], "RPBE": [-0.09, 0.35, 10.3, 10.7, 11.0], "bonds_at_the_saddle": "C–H 1.53 Å", "log10_prefactor": 13.7}, {"step": "Ru(cyclo[CCH2CH2CHCHCH2CH2CH])* → Ru* + cyclo[CCH2CH2CHCHCH2CH2CH]*", "note": "Its top isn't a converged saddle, but is held where a learned potential's was.", "rev-vdW-DF2": [-0.08, 1.02, 2.7, 4.5, 5.8], "r²SCAN+rVV10": [-0.18, 1.01, 2.8, 4.5, 5.8], "optB88-vdW": [0.08, 1.02, 2.7, 4.5, 5.8], "RPBE": [0.38, 1.38, -1.1, 1.3, 3.1], "log10_prefactor": 13.4}, {"step": "cyclo[CCH2CH2CHCHCH2CH2CH]* → cyclo[CCCH2CH2CHCHCH2CH2]* + H*", "rev-vdW-DF2": [-0.56, 0.07, 13.0, 13.1, 13.1], "r²SCAN+rVV10": [-0.59, 0.08, 13.0, 13.1, 13.1], "optB88-vdW": [-0.55, 0.08, 13.0, 13.1, 13.1], "RPBE": [-0.55, 0.06, 13.0, 13.1, 13.1], "bonds_at_the_saddle": "C–H 1.49 Å", "log10_prefactor": 13.7}, {"step": "cyclo[CCCH2CH2CHCHCH2CH2]* → cyclo[CCCH2CH2CHCHCH2CH]* + H*", "rev-vdW-DF2": [-0.34, 0.29, 11.2, 11.5, 11.8], "r²SCAN+rVV10": [-0.36, 0.3, 11.1, 11.4, 11.7], "optB88-vdW": [-0.2, 0.44, 9.6, 10.2, 10.7], "RPBE": [-0.14, 0.49, 9.1, 9.8, 10.3], "bonds_at_the_saddle": "C–H 1.57 Å", "log10_prefactor": 14.1}, {"step": "cyclo[CCCH2CH2CHCHCH2CH]* → cyclo[CCCH2CH2CCHCH2CH]* + H*", "rev-vdW-DF2": [-0.15, 0.31, 11.0, 11.4, 11.7], "r²SCAN+rVV10": [-0.15, 0.32, 10.8, 11.3, 11.6], "optB88-vdW": [-0.11, 0.34, 10.6, 11.1, 11.4], "RPBE": [-0.08, 0.37, 10.3, 10.9, 11.2], "bonds_at_the_saddle": "C–H 1.64 Å", "log10_prefactor": 14.1}, {"step": "cyclo[CCCH2CH2CCHCH2CH]* → cyclo[CCCH2CH2CCCH2CH]* + H*", "rev-vdW-DF2": [-0.38, 0.26, 11.3, 11.7, 11.9], "r²SCAN+rVV10": [-0.47, 0.22, 11.8, 12.1, 12.3], "optB88-vdW": [-0.32, 0.32, 10.7, 11.2, 11.5], "RPBE": [-0.32, 0.32, 10.8, 11.2, 11.5], "bonds_at_the_saddle": "C–H 1.50 Å", "log10_prefactor": 14.0}, {"step": "cyclo[CCCH2CH2CCCH2CH]* → CCH2CH2CCCH2CHC*", "rev-vdW-DF2": [-0.95, 0.44, 8.4, 9.2, 9.7], "r²SCAN+rVV10": [-1.05, 0.43, 8.5, 9.3, 9.8], "optB88-vdW": [-0.97, 0.46, 8.2, 9.0, 9.6], "RPBE": [-1.09, 0.41, 8.7, 9.4, 9.9], "bonds_at_the_saddle": "C–C 1.92 Å", "log10_prefactor": 13.0}, {"step": "CCH2CH2CCCH2CHC* → CCH2CH2CCCHCHC* + H*", "rev-vdW-DF2": [-0.16, 0.68, 7.8, 8.8, 9.5], "r²SCAN+rVV10": [-0.22, 0.69, 7.8, 8.8, 9.5], "optB88-vdW": [-0.06, 0.84, 6.2, 7.4, 8.4], "RPBE": [-0.02, 0.82, 6.4, 7.6, 8.5], "bonds_at_the_saddle": "C–H 1.55 Å", "log10_prefactor": 14.8}, {"step": "CCH2CH2CCCHCHC* → CCHCH2CCCHCHC* + H*", "rev-vdW-DF2": [-0.14, 0.5, 8.7, 9.5, 10.0], "r²SCAN+rVV10": [-0.2, 0.46, 9.1, 9.8, 10.3], "optB88-vdW": [-0.07, 0.58, 7.8, 8.8, 9.4], "RPBE": [0.02, 0.67, 6.9, 8.0, 8.7], "bonds_at_the_saddle": "C–H 1.56 Å", "log10_prefactor": 13.9}, {"step": "CCHCH2CCCHCHC* → CCH2CHC* + CCHCHC*", "rev-vdW-DF2": [-0.5, 0.86, 4.6, 6.2, 7.2], "r²SCAN+rVV10": [-0.59, 0.9, 4.2, 5.8, 6.9], "optB88-vdW": [-0.45, 0.92, 4.1, 5.7, 6.8], "RPBE": [-0.54, 0.88, 4.4, 6.0, 7.0], "bonds_at_the_saddle": "C–C 1.90 Å", "log10_prefactor": 13.7}, {"step": "CCH2CHC* → CCHCHC* + H*", "rev-vdW-DF2": [-0.41, 0.36, 10.3, 10.8, 11.1], "r²SCAN+rVV10": [-0.47, 0.34, 10.6, 11.0, 11.3], "optB88-vdW": [-0.33, 0.46, 9.3, 9.9, 10.4], "RPBE": [-0.29, 0.48, 9.1, 9.8, 10.3], "bonds_at_the_saddle": "C–H 1.50 Å", "log10_prefactor": 14.0}, {"step": "CO* + O* → CO2*", "times": "3", "rev-vdW-DF2": [1.39, 1.67, -4.9, -1.8, 0.4], "r²SCAN+rVV10": [1.45, 1.85, -6.7, -3.3, -0.9], "optB88-vdW": [1.46, 1.68, -5.0, -1.9, 0.3], "RPBE": [1.5, 1.68, -4.9, -1.8, 0.3], "bonds_at_the_saddle": "O–C 1.69 Å", "log10_prefactor": 12.9}, {"step": "CO2* → CO2(g)", "times": "3", "rev-vdW-DF2": [0.5, 0.5, 10.9, 11.8, 12.4], "r²SCAN+rVV10": [0.74, 0.74, 8.3, 9.7, 10.6], "optB88-vdW": [0.45, 0.45, 11.4, 12.2, 12.8], "RPBE": [-0.37, 0.0, 13.0, 13.1, 13.1], "log10_prefactor": 16.2}, {"step": "2 H* → H2*, with no saddle by assumption", "times": "4", "note": "Many starts of H2* fell apart as they relaxed on the learned potential PET-MAD, so the simulation lets it split and rejoin with no saddle, beside any path that has one. DFT didn't test that.", "reaction_energy_eV": {"rev-vdW-DF2": 0.71, "r²SCAN+rVV10": 0.77, "optB88-vdW": 0.67, "RPBE": 0.66}}, {"step": "H2* → H2(g)", "times": "4", "rev-vdW-DF2": [0.52, 0.52, 9.1, 9.9, 10.5], "r²SCAN+rVV10": [0.69, 0.69, 7.3, 8.5, 9.3], "optB88-vdW": [0.44, 0.44, 9.9, 10.6, 11.1], "RPBE": [0.28, 0.28, 11.6, 12.0, 12.3], "log10_prefactor": 14.5}, {"step": "Ru* → Ru(s)", "reaction_energy_eV": {"rev-vdW-DF2": -1.34, "r²SCAN+rVV10": -1.37, "optB88-vdW": -1.26, "RPBE": -1.24}}]}, {"dose": "O3", "sum": "2 CCHCHC* + 19 O3(g) → 8 CO2(g) + 2 H2(g) + 19 O2(g) + 3 O*", "steps": [{"step": "CCHCHC* → CHCHC* + C*", "times": "2", "rev-vdW-DF2": [0.28, 1.3, -0.4, 1.9, 3.6], "r²SCAN+rVV10": [0.14, 1.3, -0.4, 2.0, 3.6], "optB88-vdW": [0.3, 1.33, -0.7, 1.7, 3.4], "RPBE": [0.34, 1.35, -1.0, 1.5, 3.2], "bonds_at_the_saddle": "C–C 2.00 Å", "log10_prefactor": 13.4}, {"step": "O3(g) → O2* + O*", "times": "19", "note": "No minimum was found for O3*, whose pieces stand for it.", "rev-vdW-DF2": [-5.37, 0.0, 5.1, 5.0, 5.0], "r²SCAN+rVV10": [-5.83, 0.0, 5.1, 5.0, 5.0], "optB88-vdW": [-5.46, 0.0, 5.1, 5.0, 5.0], "RPBE": [-4.38, 0.0, 5.1, 5.0, 5.0]}, {"step": "CHCHC* → CCHC* + H*", "times": "2", "rev-vdW-DF2": [0.09, 0.65, 7.6, 8.6, 9.3], "r²SCAN+rVV10": [0.06, 0.66, 7.5, 8.5, 9.2], "optB88-vdW": [0.17, 0.73, 6.7, 7.9, 8.7], "RPBE": [0.14, 0.7, 7.0, 8.1, 8.9], "bonds_at_the_saddle": "C–H 1.67 Å", "log10_prefactor": 14.3}, {"step": "CCHC* → CHC* + C*", "times": "2", "rev-vdW-DF2": [-0.33, 0.91, 4.3, 5.9, 7.1], "r²SCAN+rVV10": [-0.47, 0.86, 4.7, 6.3, 7.4], "optB88-vdW": [-0.3, 0.95, 3.9, 5.6, 6.8], "RPBE": [-0.27, 0.96, 3.7, 5.5, 6.7], "bonds_at_the_saddle": "C–C 1.90 Å", "log10_prefactor": 13.9}, {"step": "CHC* + O* → CHCO*", "times": "2", "rev-vdW-DF2": [0.84, 2.14, -9.6, -5.6, -2.8], "r²SCAN+rVV10": [0.98, 2.37, -12.0, -7.6, -4.5], "optB88-vdW": [0.85, 2.1, -9.2, -5.3, -2.5], "RPBE": [0.65, 2.05, -8.7, -4.9, -2.2], "bonds_at_the_saddle": "C–O 1.81 Å", "log10_prefactor": 13.2}, {"step": "CHCO* → CO* + CH*", "times": "2", "rev-vdW-DF2": [-0.89, 0.36, 10.0, 10.6, 11.1], "r²SCAN+rVV10": [-0.95, 0.43, 9.3, 10.1, 10.6], "optB88-vdW": [-0.99, 0.34, 10.2, 10.8, 11.3], "RPBE": [-1.11, 0.26, 11.1, 11.5, 11.9], "bonds_at_the_saddle": "C–C 1.74 Å", "log10_prefactor": 13.8}, {"step": "O2* → O2(g)", "times": "19", "rev-vdW-DF2": [1.0, 1.0, 5.8, 7.5, 8.7], "r²SCAN+rVV10": [0.82, 0.82, 7.7, 9.1, 10.1], "optB88-vdW": [1.02, 1.02, 5.5, 7.3, 8.5], "RPBE": [0.36, 0.36, 12.6, 13.1, 13.1], "log10_prefactor": 16.3}, {"step": "CH* → C* + H*", "times": "2", "rev-vdW-DF2": [0.05, 0.84, 5.2, 6.6, 7.6], "r²SCAN+rVV10": [-0.04, 0.82, 5.4, 6.8, 7.8], "optB88-vdW": [0.11, 0.9, 4.6, 6.1, 7.2], "RPBE": [0.12, 0.9, 4.7, 6.2, 7.2], "bonds_at_the_saddle": "C–H 1.62 Å", "log10_prefactor": 14.1}, {"step": "C* + O* → CO*", "times": "6", "rev-vdW-DF2": [0.25, 2.28, -10.4, -6.1, -3.2], "r²SCAN+rVV10": [0.44, 2.51, -12.7, -8.1, -4.8], "optB88-vdW": [0.18, 2.3, -10.6, -6.3, -3.3], "RPBE": [-0.21, 2.21, -9.6, -5.5, -2.6], "bonds_at_the_saddle": "C–O 1.77 Å", "log10_prefactor": 13.9}, {"step": "CO* + O* → CO2*", "times": "8", "values": "as above"}, {"step": "CO2* → CO2(g)", "times": "8", "values": "as above"}, {"step": "2 H* → H2*, with no saddle by assumption", "times": "2", "values": "as above"}, {"step": "H2* → H2(g)", "times": "2", "values": "as above"}]}]}, "competing_reactions": {"fastest_steps_of_each_reactant_and_ligand": {"Ru(cod)(CO)3*": [{"step": "Ru(cod)(CO)3* → Ru(cod)(CO)2* + CO*", "values": "as above"}, {"step": "Ru(cod)(CO)3* → Ru(cyclo[CCH2CH2CHCHCH2CH2CH])(CO)3* + H*", "rev-vdW-DF2": [-0.36, 0.36, 10.6, 11.0, 11.3], "r²SCAN+rVV10": [-0.44, 0.35, 10.8, 11.1, 11.4], "optB88-vdW": [-0.15, 0.51, 9.0, 9.7, 10.2], "RPBE": [0.13, 0.68, 7.2, 8.2, 8.9], "bonds_at_the_saddle": "C–H 1.52 Å", "log10_prefactor": 14.2}, {"step": "Ru(cod)(CO)3* + O* → Ru(cyclo[CCH2CH2CHCHCH2CH2CH])(CO)3* + OH*", "note": "Its top isn't a converged saddle, but is held where a learned potential's was.", "rev-vdW-DF2": [0.37, 1.99, -5.5, -2.0, 0.5], "r²SCAN+rVV10": [0.36, 2.07, -6.3, -2.7, -0.1], "optB88-vdW": [0.54, 2.03, -5.9, -2.3, 0.2], "RPBE": [0.8, 2.11, -6.8, -3.0, -0.4], "log10_prefactor": 15.5}, {"step": "Ru(cod)(CO)3* → Ru(cod)(CO)3(g)", "rev-vdW-DF2": [4.11, 4.11, -23.3, -15.6, -10.2], "r²SCAN+rVV10": [4.78, 4.78, -30.4, -21.5, -15.3], "optB88-vdW": [3.94, 3.94, -21.4, -14.1, -8.9], "RPBE": [1.34, 1.34, 6.3, 8.8, 10.5], "log10_prefactor": 20.6}], "cod*": [{"step": "cod* → cyclo[CCH2CH2CHCHCH2CH2CH]* + H*", "rev-vdW-DF2": [-0.43, 0.15, 12.5, 12.6, 12.7], "r²SCAN+rVV10": [-0.47, 0.15, 12.5, 12.6, 12.7], "optB88-vdW": [-0.38, 0.2, 12.0, 12.2, 12.4], "RPBE": [-0.34, 0.22, 11.8, 12.0, 12.2], "bonds_at_the_saddle": "C–H 1.54 Å", "log10_prefactor": 14.0}, {"step": "cod* + O* → cyclo[CCH2CH2CHCHCH2CH2CH]* + OH*", "rev-vdW-DF2": [0.3, 1.26, 1.0, 3.1, 4.7], "r²SCAN+rVV10": [0.33, 1.35, -0.1, 2.3, 4.0], "optB88-vdW": [0.32, 1.28, 0.7, 2.9, 4.5], "RPBE": [0.33, 1.28, 0.7, 2.9, 4.5], "bonds_at_the_saddle": "C–H 1.47 Å, H–O 1.27 Å", "log10_prefactor": 14.2}, {"step": "cod* → cod(g)", "rev-vdW-DF2": [2.36, 2.36, -7.3, -2.7, 0.5], "r²SCAN+rVV10": [2.85, 2.85, -12.5, -7.0, -3.1], "optB88-vdW": [2.04, 2.04, -3.9, 0.2, 3.0], "RPBE": [0.11, 0.11, 13.0, 13.1, 13.1], "log10_prefactor": 18.1}], "CO*": [{"step": "CO* → CO(g)", "rev-vdW-DF2": [2.03, 2.03, -5.3, -1.7, 0.8], "r²SCAN+rVV10": [2.22, 2.22, -7.3, -3.4, -0.6], "optB88-vdW": [1.99, 1.99, -4.8, -1.3, 1.1], "RPBE": [1.65, 1.65, -1.2, 1.7, 3.7], "log10_prefactor": 16.2}, {"step": "CO* → C* + O*", "rev-vdW-DF2": [-0.25, 2.03, -8.7, -5.1, -2.5], "r²SCAN+rVV10": [-0.44, 2.07, -9.1, -5.4, -2.8], "optB88-vdW": [-0.18, 2.13, -9.8, -5.9, -3.2], "RPBE": [0.21, 2.42, -12.9, -8.5, -5.4], "bonds_at_the_saddle": "C–O 1.77 Å", "log10_prefactor": 12.8}]}, "the_precursor_alone": {"about": "One dose and purge of the precursor on the clean face at 400 °C, in rev-vdW-DF2's simulation.", "gases_given_off_less_taken_up_per_nm2": {"H2(g)": 8.8, "CO(g)": 6.6, "Ru(cod)(CO)3(g)": -2.2}, "left_on_each_nm2": {"CCHCHC*": 4.3, "CCHC*": 0.15}, "one_of_its_routes": "Ru(cod)(CO)3(g) → Ru(s) + 2 CCHCHC* + 3 CO(g) + 4 H2(g)", "steps": [{"step": "Ru(cod)(CO)3(g) → Ru(cod)(CO)3*", "values": "as above"}, {"step": "Ru(cod)(CO)3* → Ru(cod)(CO)2* + CO*", "values": "as above"}, {"step": "Ru(cod)(CO)2* → Ru(cod)(CO)* + CO*", "values": "as above"}, {"step": "Ru(cod)(CO)* → Ru(cod)* + CO*", "values": "as above"}, {"step": "Ru(cod)* → Ru(cyclo[CCH2CH2CHCHCH2CH2CH])* + H*", "values": "as above"}, {"step": "Ru(cyclo[CCH2CH2CHCHCH2CH2CH])* → Ru* + cyclo[CCH2CH2CHCHCH2CH2CH]*", "values": "as above"}, {"step": "cyclo[CCH2CH2CHCHCH2CH2CH]* → cyclo[CCCH2CH2CHCHCH2CH2]* + H*", "values": "as above"}, {"step": "cyclo[CCCH2CH2CHCHCH2CH2]* → cyclo[CCCH2CH2CHCHCH2CH]* + H*", "values": "as above"}, {"step": "cyclo[CCCH2CH2CHCHCH2CH]* → cyclo[CCCH2CH2CCHCH2CH]* + H*", "values": "as above"}, {"step": "cyclo[CCCH2CH2CCHCH2CH]* → cyclo[CCCH2CH2CCCH2CH]* + H*", "values": "as above"}, {"step": "cyclo[CCCH2CH2CCCH2CH]* → CCH2CH2CCCH2CHC*", "values": "as above"}, {"step": "CCH2CH2CCCH2CHC* → CCH2CH2CCCHCHC* + H*", "values": "as above"}, {"step": "CCH2CH2CCCHCHC* → CCHCH2CCCHCHC* + H*", "values": "as above"}, {"step": "CCHCH2CCCHCHC* → CCH2CHC* + CCHCHC*", "values": "as above"}, {"step": "CCH2CHC* → CCHCHC* + H*", "values": "as above"}, {"step": "CO* → CO(g)", "times": "3", "values": "as above"}, {"step": "2 H* → H2*, with no saddle by assumption", "times": "4", "values": "as above"}, {"step": "H2* → H2(g)", "times": "4", "values": "as above"}, {"step": "Ru* → Ru(s)", "values": "as above"}]}, "by_thermodynamics": {"about": "Each reactant's most favourable overall reaction by itself or with the film, whatever its rate, among the calculated solids and this network's gases, by rev-vdW-DF2's free energy at 300 °C.", "Ru(cod)(CO)3": {"reaction": "Ru(cod)(CO)3(g) → Ru(s) + 13/2 C(s) + 3/2 CO2(g) + 3 CH4(g)", "electronic energy, and free energy at 200, 300 and 400 °C with each gas at 1 bar, in eV": {"rev-vdW-DF2": [-4.5, -6.75, -7.18, -7.59], "r²SCAN+rVV10": [-4.63, -6.88, -7.31, -7.72], "optB88-vdW": [-4.47, -6.72, -7.14, -7.55], "RPBE": [-4.09, -6.34, -6.77, -7.18]}, "agreement": "The functionals agree on the sign at 300 °C, where they differ by up to 0.54 eV, or 8% of its mean size."}, "O3": {"reaction": "3/2 Ru(s) + O3(g) → 3/2 RuO2(s)", "electronic energy, and free energy at 200, 300 and 400 °C with each gas at 1 bar, in eV": {"rev-vdW-DF2": [-6.59, -5.51, -5.3, -5.09], "r²SCAN+rVV10": [-7.4, -6.32, -6.11, -5.9], "optB88-vdW": [-7.05, -5.96, -5.75, -5.54], "RPBE": [-5.23, -4.15, -3.94, -3.73]}, "agreement": "The functionals agree on the sign at 300 °C, where they differ by up to 2.17 eV, or 41% of its mean size."}}, "decomposition_in_the_gas": {"method": "Single points in Gaussian bases in our DFT code, on PBE0-D3(BJ) structures, for the single steps that a search with the learned potential OrbMol-v2 found likeliest. Saddles have transition-state theory's rates, and bonds that break without one a ceiling, from rejoining at every collision. The rates are for 10 Pa of the vapour in 100 Pa of N2, and are forward ones alone, so less is lost where the products rejoin. Surfaces, chains and routes of several steps aren't counted, and can be far faster. Against 5 measured rates of silanes' and aluminium alkyls' eliminations at high pressure, the rates were off by a mean factor of 18.1 in ωB97M-V, 19.8 in PBE0-D3(BJ) and 86.0 in r²SCAN-D4. As free-energy barriers, in ωB97M-V, 8 differences between them of over 0.2 eV (0.68 on average) were 29% off, and 100% had the right sign. So ωB97M-V missed our pass mark (tenfold, with differences under 50% off and 85% right in sign). No transition metal's rate was checked, nor the slowing at low pressure. These rates aren't in the simulation.", "Ru(cod)(CO)3": {"fastest_at_400_°C": "Ru(cod)(CO)3 → Ru(cod)(CO)2 + CO", "doubts": ["A cyclic diene can pass its hydrogens to the metal and on to another ligand, or lose them as H2, in several steps, which the total lacks."], "log10 of a ceiling on the calculated channels' forward rate per second at 200, 300 and 400 °C": {"ωB97M-V": [3.3, 5.7, 6.6], "PBE0-D3(BJ)": [1.6, 4.5, 6.2], "r²SCAN-D4": [1.6, 4.5, 6.2], "ωB97M(2)": [2.2, 5.0, 6.4], "CCSD(T)": [3.5, 5.8, 6.6]}}, "O3": {"fastest_at_400_°C": "O3 → O2 + O", "log10 of a ceiling on the calculated channels' forward rate per second at 200, 300 and 400 °C": {"ωB97M-V": [0.5, 1.8, 2.7], "PBE0-D3(BJ)": [0.5, 1.8, 2.7], "r²SCAN-D4": [-1.4, 0.2, 1.4], "ωB97M(2)": [0.3, 1.6, 2.5], "CCSD(T)": [-1.6, 0.1, 1.3]}}}}, "simulated_growth": {"about": "Simulated every 25 °C. Growth is the metal's atoms a nm² in the last cycle, and counts from 0.15. It's unlimited, as in chemical vapour deposition, if it's over 30 or if a dose of the precursor by itself still deposits over a quarter as much after 200 to 1,900 s of it, on the shared steps, which lack any traps or routes that this cycle's add. That deposit may then still be changing, by tenfold or more. What one reactant deposits otherwise is named at about that share, and etching is a net loss of the metal. Such rates assume an endless supply of gas. Self-limited growth needn't be saturated, since the cycle may clear the residues that stop a reactant by itself. A window is where growth is self-limited, the metal's share of the deposit is within 9 at.% of the film's, the precursor doesn't go on depositing with its residues, and no foreign solid is named. One is named only if it's favoured at the end of every dose (in unlimited growth, of the precursor's), among the elements and the incomplete set of compounds, nearly all binary, that were calculated. The face also has to hold over one atom a nm² of each of its foreign elements, even if only in whole ligands, so a solid may be favoured within a window too. Of several, the one that gains most for each of its atoms is named, though another may be more stable. Where the cycles swing, and no solid passes that test in all of them, one that passes it in over half of them is named. All four functionals put every checked deposition from a halide, a carbonyl or RuO4 too far uphill, by about half of its enthalpy's mean size, so a lack of growth, or etching, may be false even where they agree.", "doubt": "The precursor's carbon has no sink in the model's main runs, so any that stays shuts the face, and limits the growth by assumption. A lack of deposition by the precursor alone, or a window's upper end, is therefore no sign that it's stable. In the other limit, if its carbon can also become graphite with no barrier, which may be too easy, the precursor alone first goes on depositing at 325 °C in rev-vdW-DF2. Only bare C atoms and chains become graphite, so any other fragments can jam the face, and delay that by over 100 K. At 325 to 375 °C in rev-vdW-DF2; 325 °C in r²SCAN+rVV10; 350 to 400 °C in optB88-vdW; 375 to 400 °C in RPBE the cycles don't settle, but swing, and their mean is given. Such swings need the model's uniform layer, and may not be real. Up to 400 °C the film is etched as RuO4 in only some functionals (350 to 400 °C in RPBE), so that may be their error. Whether rev-vdW-DF2 has a window rests on which adsorbates are assumed to crowd each other.", "rev-vdW-DF2": {"outcomes": {"50 to 275 °C": "no growth of Ru, with solid RuO2 favoured", "300 to 325 °C": "no growth of Ru, with solid C favoured", "350 to 375 °C": "self-limited growth, with solid C favoured", "400 to 650 °C": "self-limited growth"}, "°C": [100, 150, 200, 250, 300, 350, 400], "Ru in a cycle": [0, 0, 0, 0, 0, 0.24, 2.4], "Ru from the precursor alone, with no sink for its carbon": [0, 0, 0, 0, 0, 0, 0], "Ru from the precursor alone, if its residues can form solids, and its carbon graphite, with no barrier": [0, 0, 0, 0, 0, 2.2, 2.7], "where_the_layer_swings_from_cycle_to_cycle_so_that_the_last_ones'_mean_is_given": "325 to 375 °C", "C left in broken ligands by its first dose": [12, 17, 18, 18, 18, 18, 18], "at_325_°C_where_the_cycles_give_no_growth": {"left_on_each_nm2": {"O*": 16, "CCHCHC*": 4.2}}}, "r²SCAN+rVV10": {"outcomes": {"50 to 300 °C": "no growth of Ru, with solid RuO2 favoured", "325 °C": "self-limited growth, with solid C favoured", "350 to 650 °C": "self-limited growth"}, "°C": [100, 150, 200, 250, 300, 350, 400], "Ru in a cycle": [0, 0, 0, 0, 0, 2.4, 2.4], "Ru from the precursor alone, with no sink for its carbon": [0.012, 0, 0, 0, 0, 0, 0], "Ru from the precursor alone, if its residues can form solids, and its carbon graphite, with no barrier": [0.012, 0, 0, 0, 0, 2.2, 2.3], "where_the_layer_swings_from_cycle_to_cycle_so_that_the_last_ones'_mean_is_given": "325 °C", "C left in broken ligands by its first dose": [11, 13, 18, 18, 18, 18, 18], "at_300_°C_where_the_cycles_give_no_growth": {"left_on_each_nm2": {"O*": 16, "CCHCHC*": 3.9, "RuO(cod)*": 0.25}, "most_limiting_step": "Ru(cyclo[CCH2CH2CHCHCH2CH2CH])* → Ru* + cyclo[CCH2CH2CHCHCH2CH2CH]*, in the dose and purge of Ru(cod)(CO)3. Its barrier on the bare face is 1.01 eV. Made ten times faster both ways, it raises the growth a few cycles later from 0.0015 to 0.0037, the most of 3 tried that pile up no residue. Over the last 20 of 200 more cycles the mean growth is 0.0031 with that haste, and 0.0018 without. It makes a bare adatom, which real growth may not need."}}, "optB88-vdW": {"outcomes": {"50 to 275 °C": "no growth of Ru, with solid RuO2 favoured", "300 to 325 °C": "no growth of Ru, with solid C favoured", "350 °C": "no growth of Ru, with solid RuO2 favoured", "375 °C": "self-limited growth, with solid C favoured", "400 to 650 °C": "self-limited growth"}, "°C": [100, 150, 200, 250, 300, 350, 400], "Ru in a cycle": [0, 0, 0, 0, 0, 0.12, 1.2], "Ru from the precursor alone, with no sink for its carbon": [0, 0, 0, 0, 0, 0, 0], "Ru from the precursor alone, if its residues can form solids, and its carbon graphite, with no barrier": [0, 0, 0, 0, 0, 0, 2.2], "where_the_layer_swings_from_cycle_to_cycle_so_that_the_last_ones'_mean_is_given": "350 to 400 °C", "C left in broken ligands by its first dose": [15, 20, 20, 19, 18, 18, 18], "at_350_°C_where_the_cycles_give_no_growth": {"left_on_each_nm2": {"O*": 16, "CCHCHC*": 3.9, "CCHCH2CCCHCHC*": 0.23}}}, "RPBE": {"outcomes": {"50 to 175 °C": "no growth of Ru, with solid RuO2 favoured", "200 to 325 °C": "no growth of Ru, with solid C favoured", "350 to 400 °C": "etching, with solid C favoured", "425 to 475 °C": "self-limited growth", "500 °C": "no growth of Ru", "525 to 650 °C": "etching"}, "°C": [100, 150, 200, 250, 300, 350, 400], "Ru in a cycle": [0, 0, 0, 0, 0, -1.0, -0.66], "Ru from the precursor alone, with no sink for its carbon": [0, 0.017, 0, 0, 0, 0, 0], "Ru from the precursor alone, if its residues can form solids, and its carbon graphite, with no barrier": [0, 0.017, 0, 0, 0, 0, 0], "still_changing_in_the_last_cycle": "350 °C", "where_the_layer_swings_from_cycle_to_cycle_so_that_the_last_ones'_mean_is_given": "375 to 400 °C", "C left in broken ligands by its first dose": [14, 19, 19, 19, 19, 19, 18], "at_325_°C_where_the_cycles_give_no_growth": {"left_on_each_nm2": {"O*": 14, "CCHCHC*": 4.1, "CCHCH2CCCHCHC*": 0.24, "CCHC*": 0.05}}}, "rev-vdW-DF2, if every adsorbate crowds every other": {"50 to 150 °C": "no growth of Ru, with solid RuO2 favoured", "175 °C": "no growth of Ru", "200 to 400 °C": "no growth of Ru, with solid C favoured", "425 to 650 °C": "self-limited growth, with solid C favoured"}}, "one_simulated_cycle": {"about": "Cycle 3 of rev-vdW-DF2's simulation at 400 °C, on each nm². Only the largest amounts are given.", "doses": [{"dose": "Ru(cod)(CO)3", "gases_given_off_less_taken_up": {"H2(g)": 9.0, "CO2(g)": 4.0, "CO(g)": 3.1, "Ru(cod)(CO)3(g)": -2.4, "H2O(g)": 0.14, "cod(g)": 0.082, "C2H2(g)": 0.015}, "left_after_its_purge": {"O*": 11, "CCHCHC*": 4.0, "CCHCHCC*": 0.19, "CCHCH2CCCHCHC*": 0.14, "CCHC*": 0.051}}, {"dose": "O3", "gases_given_off_less_taken_up": {"O2(g)": 22000000, "O3(g)": -15000000, "CO2(g)": 18, "H2(g)": 3.8, "H2O(g)": 0.76, "CO(g)": 0.0077}, "left_after_its_purge": {"O*": 16}}]}, "simulated_window_up_to_400_°C": {"rev-vdW-DF2": "400 °C", "r²SCAN+rVV10": "350 to 400 °C", "optB88-vdW": "400 °C", "RPBE": "none", "agreement": "The functionals disagree on whether there is one.", "rev-vdW-DF2, if every adsorbate crowds every other": "none", "what the precursor's own deposition leaves of each window if its carbon can also become graphite with no barrier": {"rev-vdW-DF2": "none", "r²SCAN+rVV10": "none", "optB88-vdW": "none"}, "caveat": "Within rev-vdW-DF2's window, a long dose of the precursor by itself favours solid C. It might go on decomposing on that solid, which the model can't show, so a real window may end far lower.", "solids_within_a_cycle": "At 400 °C rev-vdW-DF2 favours solid C after Ru(cod)(CO)3, by 1.14 eV an atom; and RuO2 after O3, by 0.73 eV an atom. The model keeps such atoms on top, for another dose to remove, so a real film may be less pure, or that solid.", "self-limited growth, without the window's other conditions": {"rev-vdW-DF2": "350 to 400 °C", "r²SCAN+rVV10": "325 to 400 °C", "optB88-vdW": "375 to 400 °C", "RPBE": "none"}}}